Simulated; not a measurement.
{"formula": "WMoSe2S2", "space_group": "P-6m2", "property": "point defect", "of": {"defect": "S on Se's site"}, "method": {"name": "HSE06 supercell at one k-point, with the atoms held where r²SCAN+rVV10 left them after a search in PBEsol, and corrected for its size", "program": "VASP 6.6.1, with our DFT code for the band gap and the permittivities, and pydefect 0.10.1 for the correction"}, "notes": ["Charges from +2 to −2 were calculated, in a supercell of 54 atoms whose images lie 9.7 Å apart. There, at one mean-value k-point, away from Γ, VASP relaxed 15 defect structures with PBEsol, and then, with r²SCAN+rVV10, the best at each charge that the defect held. A relaxation stops, often at its first step in the second functional, once it is predicted to gain under 4 meV more in the first or 8 meV in the second, and that gain is counted. One that runs out of steps may have up to 50 meV left. The size correction (after Kumagai and Oba) uses a static permittivity of 6.1 to 14.9 by axis.", "An electron that might trap itself beside it wasn't sought. Only the nearest neighbours are listed, so longer bonds may be left out."], "caution": "The crystal's structure or ground state is in some doubt; see the notes after the results.", "values": {"host_band_gap_eV": 1.25, "stable_charges": [0], "transition_levels": []}, "structure": {"cell": {"a": 3.232, "c": 12.814}, "sites": [["W", "1a", 0, 0, 0], ["Mo", "1d", "1/3", "2/3", 0.5], ["Se", "2g", 0, 0, 0.3687], ["S", "2h", "1/3", "2/3", 0.1204]], "relaxed_in": "r²SCAN+rVV10", "starting_structure": "a calculated one from the Alexandria database"}, "ground_state": {"method": "r²SCAN+rVV10", "program": "our DFT code", "energy_above_hull_meV_per_atom": 13, "magnetic_order": "none"}, "notes_on_the_results": {"notes": ["VASP then ran HSE06 on one of the defect's structures and on the perfect cell, with the atoms held. Those are the states that were stable in r²SCAN or might become so, and the hybrid hasn't tested any other charge. The valence-band top is the perfect cell's highest level, moved by r²SCAN's step from its k-point to the true top, and the gap of 1.3 eV is HSE06's by our DFT code. These values leave out spin–orbit coupling, which narrows the ground state's gap by 0.04 eV.", "The defect is neutral at every Fermi level, with no level found in the gap. No positive state was found to be stable in the gap. No negative state was found to be stable in the gap.", "Counting from the valence-band top, the study from r²SCAN+rVV10's energies, in the same gap, has no level in the gap.", "At a charge of 0, it has 3 Mo at 2.39 Å, where Se had 3 Mo at 2.51 Å.", "The remaining notes are on the crystal's structure and ground state.", "At its size, the gap in r²SCAN+rVV10 is typically 20 to 40% too narrow, by our tests, and can be under half the real one."], "on_the_method": {"known_error": "This sort of defect wasn't checked systematically, but donors' levels deeper than 0.1 eV were 0.3 eV from measured ones on average, and anion vacancies' 0.5 eV."}}, "run_times": {"this_property": ["Our DFT code, r²SCAN single point, 2 runs (6 atoms): 3 s (98 k-points) and 6 s (432 k-points) on 4 vCPUs (AMD EPYC).", "Our DFT code, r²SCAN single point with band energies, 3 runs (6 atoms): from 6 s (300 k-points, bands at 12 k-points) to 20 s (300 k-points, bands at 124 k-points) on 4 vCPUs, summing to 35 s.", "Our DFT code, HSE06 single point with band energies (6 atoms, 243 k-points, bands at 2 k-points): 54 s on 16 vCPUs (Intel Xeon).", "Our DFT code, HSE06 single point (6 atoms, 243 k-points): 59 s on 16 vCPUs (AMD EPYC).", "Our DFT code, r²SCAN DFPT Γ-point phonons, permittivity and Born charges with their ground state (6 atoms, 300 k-points, further k-points of its own for the field's response): 19 s on 16 vCPUs (AMD EPYC).", "pydefect, finite-size charge corrections, 12 runs: 2 to 3 s each on 4 vCPUs (AMD EPYC), summing to 32 s.", "Its runs, timed or not, include those on the perfect crystal, and the semilocal search for the defect's structures."]}}